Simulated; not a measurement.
{"series": "Wet etching of SiH₂(SiH₃)–SiH₃, with 4 further water molecules", "what_changes": "the etchant", "about": "These values are gathered from the members' own records, and the series may have further members that aren't given here. A pair of members is compared in the methods that have both. The methods disagree on it if two put it in opposite orders, each by more than any stated margin, and it's otherwise too close to tell if one is within that margin. Signs are counted likewise. A percentage is null where the mean size is within the margin. Agreement between methods doesn't show that they're right.", "quantities": [{"quantity": "the free-energy barrier at 25 °C, in kJ/mol, as the largest rise from the separate reactants, their complex or an intermediate", "methods_and_checks": ["Each cluster is a free molecule, whose name gives the bond that breaks after a dash, or as atoms 1 and 2 of its SMILES, and one step's rate isn't a film's etch rate. The functionals' values are def2-TZVPD single points by PySCF 2.15.1, in SMD water unless another continuum is named, on B3LYP-D4's structures, which a learned potential proposed, and with B3LYP-D4's vibrations. Any CCSD(T) is Psi4 1.11's DLPNO, with MP2's correction to the basis limit and ωB97M-V's solvation. The separate reactants are the cluster alone, and the etchant with its waters, each at 1 mol/L but for water, which is pure. Every method's barrier is along the path whose top is the lowest found by ωB97M-V, though it may start from a minimum beside that path, and every method's highest free energy is on that same path, which needn't be the lowest by the other methods. These calculations missed their check against measurements. ωB97M-V's barriers are 13 kJ/mol (17%) off on average for molecules in water, and order 49 of 53 clearly different pairs rightly, but its differences are about as far off as the measured ones are large. Against films' etch rates it's 27 kJ/mol (30%) off for Si, Ge and their compounds, and 44 (54%) too low for metals' oxides. It orders only 24 of 35 clear pairs of films rightly, and wrongly makes nitride faster than silica in dilute HF, and Ge slower than Si in H₂O₂.", {"for": ["OH⁻"], "about": "Water's own path also runs in such a bath, so a barrier above water's doesn't mean that this etchant slows the step."}, {"for": ["H₂O₂, as an oxidant", "HO₂⁻, as an oxidant"], "about": "In our oxidations by peroxides, ωB97M-V is on average 14 kJ/mol (about 12% of the barrier) above CCSD(T) at 100 highest saddles whose O–O is over 1.7 Å, by up to 49, but on average level with it at 292 shorter ones. So a barrier with a long O–O is probably too high, and its choice between two mechanisms with unlike O–O lengths is unreliable."}, {"for": ["H₂O₂, as an oxidant", "HO₂⁻, as an oxidant"], "about": "The products' complex is the lowest oxidised form that was found, which may lie further steps beyond the last saddle."}], "members": [{"member": "water", "note": "Direct.", "ωB97M-V": 127.9, "PBE0-D3(BJ)": 122.8, "r²SCAN-D4": 119.2, "LC-ωPBE-D3(BJ)": 135.7, "CCSD(T)": 148.8, "ωB97M-V in C-PCM": 142.5}, {"member": "OH⁻", "note": "Associative.", "ωB97M-V": 54.4, "PBE0-D3(BJ)": 65.5, "r²SCAN-D4": 67.5, "LC-ωPBE-D3(BJ)": 76.5, "CCSD(T)": 67.0, "ωB97M-V in C-PCM": 49.4}, {"member": "HF", "note": "Direct.", "ωB97M-V": 107.2, "PBE0-D3(BJ)": 112.5, "r²SCAN-D4": 106.0, "LC-ωPBE-D3(BJ)": 120.9, "CCSD(T)": 122.0, "ωB97M-V in C-PCM": 117.6}, {"member": "F⁻", "note": "Associative.", "ωB97M-V": 120.2, "PBE0-D3(BJ)": 127.4, "r²SCAN-D4": 127.7, "LC-ωPBE-D3(BJ)": 140.9, "CCSD(T)": 139.0, "ωB97M-V in C-PCM": 116.5}, {"member": "HF₂⁻", "note": "Associative.", "ωB97M-V": 112.7, "PBE0-D3(BJ)": 115.4, "r²SCAN-D4": 105.2, "LC-ωPBE-D3(BJ)": 126.0, "CCSD(T)": 131.9, "ωB97M-V in C-PCM": 112.4}, {"member": "H₂O₂, as an oxidant", "note": "Oxidation in several steps. Its record lists a doubt.", "ωB97M-V": 118.6, "PBE0-D3(BJ)": 108.9, "r²SCAN-D4": 85.3, "LC-ωPBE-D3(BJ)": 134.5, "CCSD(T)": 124.4, "ωB97M-V in C-PCM": 125.2}, {"member": "HO₂⁻, as an oxidant", "note": "Oxidation in several steps.", "ωB97M-V": 70.7, "PBE0-D3(BJ)": 65.7, "r²SCAN-D4": 49.2, "LC-ωPBE-D3(BJ)": 94.6, "CCSD(T)": 66.2, "ωB97M-V in C-PCM": 63.6}], "agreement": {"margin": 4.0, "all methods": {"on_each_member's_sign": {"agree": 7, "disagree": 0}, "on_each_pair's_order": {"agree": 13, "disagree": 6, "too_close_to_tell": 2}}, "PBE0-D3(BJ) against ωB97M-V": {"on_each_member's_sign": {"agree": 7, "disagree": 0}, "on_each_pair's_order": {"agree": 15, "disagree": 2, "too_close_to_tell": 4}, "mean_difference": 0.929, "mean_absolute_difference_as_percent_of_the_mean_size": 6.5, "mean_absolute_difference_in_changes_between_members_as_percent_of_their_mean_size": 29.4}, "r²SCAN-D4 against ωB97M-V": {"on_each_member's_sign": {"agree": 7, "disagree": 0}, "on_each_pair's_order": {"agree": 15, "disagree": 4, "too_close_to_tell": 2}, "mean_difference": -7.37, "mean_absolute_difference_as_percent_of_the_mean_size": 13.0, "mean_absolute_difference_in_changes_between_members_as_percent_of_their_mean_size": 61.9}, "LC-ωPBE-D3(BJ) against ωB97M-V": {"on_each_member's_sign": {"agree": 7, "disagree": 0}, "on_each_pair's_order": {"agree": 18, "disagree": 1, "too_close_to_tell": 2}, "mean_difference": 16.8, "mean_absolute_difference_as_percent_of_the_mean_size": 16.5, "mean_absolute_difference_in_changes_between_members_as_percent_of_their_mean_size": 22.0}, "CCSD(T) against ωB97M-V": {"on_each_member's_sign": {"agree": 7, "disagree": 0}, "on_each_pair's_order": {"agree": 17, "disagree": 1, "too_close_to_tell": 3}, "mean_difference": 12.5, "mean_absolute_difference_as_percent_of_the_mean_size": 13.6, "mean_absolute_difference_in_changes_between_members_as_percent_of_their_mean_size": 33.0}, "ωB97M-V in C-PCM against ωB97M-V": {"on_each_member's_sign": {"agree": 7, "disagree": 0}, "on_each_pair's_order": {"agree": 18, "disagree": 1, "too_close_to_tell": 2}, "mean_difference": 2.21, "mean_absolute_difference_as_percent_of_the_mean_size": 6.7, "mean_absolute_difference_in_changes_between_members_as_percent_of_their_mean_size": 32.1}}}, {"quantity": "the path's highest free energy above the separate reactants at 25 °C, in kJ/mol", "methods_and_checks": ["Each cluster is a free molecule, whose name gives the bond that breaks after a dash, or as atoms 1 and 2 of its SMILES, and one step's rate isn't a film's etch rate. The functionals' values are def2-TZVPD single points by PySCF 2.15.1, in SMD water unless another continuum is named, on B3LYP-D4's structures, which a learned potential proposed, and with B3LYP-D4's vibrations. Any CCSD(T) is Psi4 1.11's DLPNO, with MP2's correction to the basis limit and ωB97M-V's solvation. The separate reactants are the cluster alone, and the etchant with its waters, each at 1 mol/L but for water, which is pure. Every method's barrier is along the path whose top is the lowest found by ωB97M-V, though it may start from a minimum beside that path, and every method's highest free energy is on that same path, which needn't be the lowest by the other methods. These calculations missed their check against measurements. ωB97M-V's barriers are 13 kJ/mol (17%) off on average for molecules in water, and order 49 of 53 clearly different pairs rightly, but its differences are about as far off as the measured ones are large. Against films' etch rates it's 27 kJ/mol (30%) off for Si, Ge and their compounds, and 44 (54%) too low for metals' oxides. It orders only 24 of 35 clear pairs of films rightly, and wrongly makes nitride faster than silica in dilute HF, and Ge slower than Si in H₂O₂.", {"for": ["OH⁻"], "about": "Water's own path also runs in such a bath, so a barrier above water's doesn't mean that this etchant slows the step."}, {"for": ["H₂O₂, as an oxidant", "HO₂⁻, as an oxidant"], "about": "In our oxidations by peroxides, ωB97M-V is on average 14 kJ/mol (about 12% of the barrier) above CCSD(T) at 100 highest saddles whose O–O is over 1.7 Å, by up to 49, but on average level with it at 292 shorter ones. So a barrier with a long O–O is probably too high, and its choice between two mechanisms with unlike O–O lengths is unreliable."}, {"for": ["H₂O₂, as an oxidant", "HO₂⁻, as an oxidant"], "about": "The products' complex is the lowest oxidised form that was found, which may lie further steps beyond the last saddle."}], "members": [{"member": "water", "ωB97M-V": 127.9, "PBE0-D3(BJ)": 122.8, "r²SCAN-D4": 119.2, "LC-ωPBE-D3(BJ)": 135.7, "CCSD(T)": 148.8, "ωB97M-V in C-PCM": 142.5}, {"member": "OH⁻", "ωB97M-V": 54.4, "PBE0-D3(BJ)": 65.5, "r²SCAN-D4": 67.5, "LC-ωPBE-D3(BJ)": 76.5, "CCSD(T)": 67.0, "ωB97M-V in C-PCM": 49.4}, {"member": "HF", "ωB97M-V": 107.2, "PBE0-D3(BJ)": 112.5, "r²SCAN-D4": 106.0, "LC-ωPBE-D3(BJ)": 120.9, "CCSD(T)": 122.0, "ωB97M-V in C-PCM": 117.6}, {"member": "F⁻", "ωB97M-V": 120.2, "PBE0-D3(BJ)": 127.4, "r²SCAN-D4": 127.7, "LC-ωPBE-D3(BJ)": 140.9, "CCSD(T)": 139.0, "ωB97M-V in C-PCM": 116.5}, {"member": "HF₂⁻", "ωB97M-V": 112.7, "PBE0-D3(BJ)": 115.4, "r²SCAN-D4": 105.2, "LC-ωPBE-D3(BJ)": 126.0, "CCSD(T)": 131.9, "ωB97M-V in C-PCM": 112.4}, {"member": "H₂O₂, as an oxidant", "ωB97M-V": 118.6, "PBE0-D3(BJ)": 108.9, "r²SCAN-D4": 85.3, "LC-ωPBE-D3(BJ)": 134.5, "CCSD(T)": 124.4, "ωB97M-V in C-PCM": 125.2}, {"member": "HO₂⁻, as an oxidant", "ωB97M-V": 70.7, "PBE0-D3(BJ)": 65.7, "r²SCAN-D4": 49.2, "LC-ωPBE-D3(BJ)": 94.6, "CCSD(T)": 66.2, "ωB97M-V in C-PCM": 63.6}], "agreement": {"margin": 4.0, "all methods": {"on_each_member's_sign": {"agree": 7, "disagree": 0}, "on_each_pair's_order": {"agree": 13, "disagree": 6, "too_close_to_tell": 2}}, "PBE0-D3(BJ) against ωB97M-V": {"on_each_member's_sign": {"agree": 7, "disagree": 0}, "on_each_pair's_order": {"agree": 15, "disagree": 2, "too_close_to_tell": 4}, "mean_difference": 0.929, "mean_absolute_difference_as_percent_of_the_mean_size": 6.5, "mean_absolute_difference_in_changes_between_members_as_percent_of_their_mean_size": 29.4}, "r²SCAN-D4 against ωB97M-V": {"on_each_member's_sign": {"agree": 7, "disagree": 0}, "on_each_pair's_order": {"agree": 15, "disagree": 4, "too_close_to_tell": 2}, "mean_difference": -7.37, "mean_absolute_difference_as_percent_of_the_mean_size": 13.0, "mean_absolute_difference_in_changes_between_members_as_percent_of_their_mean_size": 61.9}, "LC-ωPBE-D3(BJ) against ωB97M-V": {"on_each_member's_sign": {"agree": 7, "disagree": 0}, "on_each_pair's_order": {"agree": 18, "disagree": 1, "too_close_to_tell": 2}, "mean_difference": 16.8, "mean_absolute_difference_as_percent_of_the_mean_size": 16.5, "mean_absolute_difference_in_changes_between_members_as_percent_of_their_mean_size": 22.0}, "CCSD(T) against ωB97M-V": {"on_each_member's_sign": {"agree": 7, "disagree": 0}, "on_each_pair's_order": {"agree": 17, "disagree": 1, "too_close_to_tell": 3}, "mean_difference": 12.5, "mean_absolute_difference_as_percent_of_the_mean_size": 13.6, "mean_absolute_difference_in_changes_between_members_as_percent_of_their_mean_size": 33.0}, "ωB97M-V in C-PCM against ωB97M-V": {"on_each_member's_sign": {"agree": 7, "disagree": 0}, "on_each_pair's_order": {"agree": 18, "disagree": 1, "too_close_to_tell": 2}, "mean_difference": 2.21, "mean_absolute_difference_as_percent_of_the_mean_size": 6.7, "mean_absolute_difference_in_changes_between_members_as_percent_of_their_mean_size": 32.1}}}, {"quantity": "the free energy of the whole reaction with the neutral reagent, between separate molecules with no explicit water at 25 °C, in kJ/mol", "methods_and_checks": ["Each cluster is a free molecule, whose name gives the bond that breaks after a dash, or as atoms 1 and 2 of its SMILES, and one step's rate isn't a film's etch rate. The functionals' values are def2-TZVPD single points by PySCF 2.15.1, in SMD water unless another continuum is named, on B3LYP-D4's structures, which a learned potential proposed, and with B3LYP-D4's vibrations. Any CCSD(T) is Psi4 1.11's DLPNO, with MP2's correction to the basis limit and ωB97M-V's solvation. The separate reactants are the cluster alone, and the etchant with its waters, each at 1 mol/L but for water, which is pure.", "Against eight measured equilibria, ωB97M-V's net reactions are 28 kJ/mol (109%) too favourable for the four in which HF replaces a borate's OH, and 6 (47%) off on average for the rest.", {"for": ["HF"], "about": "Against the NBS tables (Wagman et al., J. Phys. Chem. Ref. Data 11, Suppl. 2, 1982), ωB97M-V in SMD hydrates a lone HF 14 kJ/mol (43%) too weakly, and a water 4 kJ/mol (16%) too strongly, which by itself makes the side with HF too high."}], "members": [{"member": "water", "ωB97M-V": -72.9, "PBE0-D3(BJ)": -51.1, "r²SCAN-D4": -63.9, "LC-ωPBE-D3(BJ)": -58.8, "CCSD(T)": -66.5, "ωB97M-V in C-PCM": -77.0}, {"member": "HF", "ωB97M-V": -104.9, "PBE0-D3(BJ)": -81.4, "r²SCAN-D4": -97.3, "LC-ωPBE-D3(BJ)": -89.7, "CCSD(T)": -98.3, "ωB97M-V in C-PCM": -106.2}, {"member": "H₂O₂, as an oxidant", "ωB97M-V": -490.0, "PBE0-D3(BJ)": -463.2, "r²SCAN-D4": -476.5, "LC-ωPBE-D3(BJ)": -479.0, "CCSD(T)": -498.5, "ωB97M-V in C-PCM": -492.0}], "agreement": {"margin": 4.0, "all methods": {"on_each_member's_sign": {"agree": 3, "disagree": 0}, "on_each_pair's_order": {"agree": 3, "disagree": 0}}, "PBE0-D3(BJ) against ωB97M-V": {"on_each_member's_sign": {"agree": 3, "disagree": 0}, "on_each_pair's_order": {"agree": 3, "disagree": 0}, "mean_difference": 24.0, "mean_absolute_difference_as_percent_of_the_mean_size": 10.8, "mean_absolute_difference_in_changes_between_members_as_percent_of_their_mean_size": 1.2}, "r²SCAN-D4 against ωB97M-V": {"on_each_member's_sign": {"agree": 3, "disagree": 0}, "on_each_pair's_order": {"agree": 3, "disagree": 0}, "mean_difference": 10.0, "mean_absolute_difference_as_percent_of_the_mean_size": 4.5, "mean_absolute_difference_in_changes_between_members_as_percent_of_their_mean_size": 1.4}, "LC-ωPBE-D3(BJ) against ωB97M-V": {"on_each_member's_sign": {"agree": 3, "disagree": 0}, "on_each_pair's_order": {"agree": 3, "disagree": 0}, "mean_difference": 13.4, "mean_absolute_difference_as_percent_of_the_mean_size": 6.0, "mean_absolute_difference_in_changes_between_members_as_percent_of_their_mean_size": 1.0}, "CCSD(T) against ωB97M-V": {"on_each_member's_sign": {"agree": 3, "disagree": 0}, "on_each_pair's_order": {"agree": 3, "disagree": 0}, "mean_difference": 1.5, "mean_absolute_difference_as_percent_of_the_mean_size": 3.2, "mean_absolute_difference_in_changes_between_members_as_percent_of_their_mean_size": 3.6}, "ωB97M-V in C-PCM against ωB97M-V": {"on_each_member's_sign": {"agree": 3, "disagree": 0}, "on_each_pair's_order": {"agree": 3, "disagree": 0}, "mean_difference": -2.47, "mean_absolute_difference_as_percent_of_the_mean_size": 1.1, "mean_absolute_difference_in_changes_between_members_as_percent_of_their_mean_size": 0.7}}}]}